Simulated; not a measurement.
{"material": "amorphous SiO₂/largely crystalline HfO₂ with an oxide layer of 50% Lu and 50% Sc", "family": "dipole layers between amorphous silica and largely crystalline hafnia", "design": {"dopant": "Sc", "codopant": "Lu", "share": 50}, "added_cations_1e14_per_cm2": {"Lu": 3.63, "Sc": 3.63}, "method": "Learned potentials made this structure. NEP89 quenched the two films, and PET-MAD relaxed them, and then, with every mass set to 25 u, melted the middle of the stack at 5000 K, held it at 3200 K for 4.5 ps, cooled it to 1400 K in 9 ps and then to 100 K, and relaxed it. r²SCAN at 500 eV (PAW, Γ point, dipole correction) then relaxed it for up to 12 steps, towards 0.12 eV/Å. Atoms tagged 0 stayed where the potentials put them, and those tagged 2 moved as one body. The undoped stacks' and crystalline oxides' values were calculated beforehand in the DFT code, with the same PAW files. A threshold shift is the vacuum step of a blank, which is the same stack with a layer of HfO₂, less this stack's.", "check_against_measurements": "This method missed its check: for six elements, differences between mean shifts were 0.32 V off, where 0.25 was allowed and predicting no change gives 0.44. That supports a large change's direction, and not its size. The other quantities are unchecked. No measured shift was compared for Lu. Measured with Sc alone, in other stacks: −0.05 V for a whole film of its oxide, with fixed charge taken out (Adachi et al., ECS Transactions 11(4), 157, 2007).", "limits": "There is no silicon channel, gate metal or fixed charge, and the layer was put at the interface by hand. The potentials have no explicit long-range electrostatics. PET-MAD's energies favour large dipoles more than r²SCAN's do, so it probably exaggerates differences between layers. The slab's free faces can set its gap. The melt's height is fixed by an assumed volume for each oxide, which the added thickness mostly repeats.", "note": "This is one small glass. Its step scatters from glass to glass by 0.6 to 1.2 V, depending on the layer, so only the mean of many is a prediction. A state's shares are as the DFT code divides it among the atoms, and another division would give other shares.", "zero_of_the_shifts": "The blank only adds HfO₂ to HfO₂, which should shift nothing, yet its vacuum step lies 0.26 ± 0.05 V from that of the stack with no layer, for an unknown cause. So the zero of these shifts is unsure by about that much, and those from the blank were mostly more negative than the measured ones. This layer's mean shift is negative from the blank and positive from the stack with no layer, so the calculation doesn't show which way it moves a threshold.", "threshold_shift_of_all_cells_V": {"mean": -0.151, "standard_error": 0.079, "cells": 128, "mean_from_the_stack_with_no_layer": 0.113}, "r2SCAN": {"vacuum_step_hafnia_less_silica_eV": -1.14, "slab_gap_eV": 4.235, "highest_filled_state_shares": {"O": 0.84, "Si": 0.01, "Hf": 0.01, "Lu": 0.13, "Sc": 0.02}, "lowest_empty_state_shares": {"O": 0.44, "Si": 0.0, "Hf": 0.44, "Lu": 0.01, "Sc": 0.1}, "threshold_shift_V": -0.52, "largest_force_left_eV_per_angstrom": 0.093, "dopants": {"Lu": {"effective_coordination_number": 5.19, "oxygen_bond_angstrom": 2.204, "share_of_its_oxygens_on_Si": 0.35, "share_of_its_oxygens_on_Hf": 0.47}, "Sc": {"effective_coordination_number": 4.79, "oxygen_bond_angstrom": 2.067, "share_of_its_oxygens_on_Si": 0.26, "share_of_its_oxygens_on_Hf": 0.63}}, "Si_O_Si_bridges": 44, "oxygens_on_one_Si": 8, "O_O_bonds": 0}, "structure_from_the_learned_potentials": {"cell_angstrom": [10.5, 10.5, 29.0], "elements": "O O O O O O Si O O O O Si O Si O O O O O O Si Si O O O Si O O Si Si O O Si O O O Si Si O O O Si O Si O Si O O O O O Si Si Si O O Si Si O Si O Si O Si O O O Si O O O Si O Hf Hf O O Hf O Hf Hf O O Hf O O Hf O O O O O Hf Hf Hf O O O O O O Hf O Hf O O O Hf O Hf O Hf Hf Hf O O Hf O O O O O O Hf O O O O O O O O Hf O O O Hf Hf O O Hf Hf O O Lu Sc O O Sc O Lu O Sc O O O Sc O O Lu O O O Lu", "tags": "01110010100100101010101110010100001011001011010001100111001001001101110112221122112222222111111122212222122211122111112121111222112112212122211111111111111111111111", "positions_angstrom": [[5.513, 0.102, 5.575], [9.585, 0.831, 9.933], [6.266, 6.762, 10.284], [6.356, 4.302, 11.848], [1.048, 9.253, 6.339], [4.401, 6.578, 8.464], [4.306, 3.728, 9.686], [0.268, 1.223, 5.534], [5.906, 9.409, 12.582], [9.171, 1.807, 7.52], [7.974, 6.078, 5.406], [2.27, 10.042, 14.21], [6.774, 4.021, 6.384], [9.333, 6.546, 8.148], [8.281, 10.412, 11.999], [2.059, 8.61, 8.652], [9.689, 6.511, 9.751], [5.366, 3.629, 8.466], [6.495, 2.173, 16.611], [2.837, 3.448, 9.026], [5.193, 7.619, 9.387], [8.251, 4.642, 6.185], [4.312, 5.109, 10.62], [5.566, 6.661, 12.737], [0.877, 10.494, 14.952], [6.03, 10.327, 8.589], [4.247, 4.987, 6.421], [6.358, 0.073, 10.162], [10.263, 1.562, 8.673], [2.526, 8.583, 10.166], [8.074, 7.434, 7.593], [4.642, 2.486, 6.167], [9.298, 1.867, 5.9], [9.106, 3.44, 5.463], [0.284, 0.084, 12.118], [2.879, 0.58, 6.074], [6.652, 0.111, 11.771], [0.409, 6.326, 10.851], [4.71, 0.629, 8.049], [7.489, 8.835, 5.479], [2.664, 0.575, 12.996], [4.408, 0.924, 6.459], [1.629, 7.416, 10.813], [1.792, 0.674, 11.666], [7.22, 0.104, 7.536], [5.454, 2.914, 12.16], [5.75, 8.758, 8.352], [9.016, 5.047, 7.574], [2.831, 7.26, 6.518], [1.717, 2.193, 11.105], [2.325, 10.114, 10.606], [1.318, 0.357, 6.455], [1.547, 7.996, 7.245], [1.502, 3.422, 10.019], [10.363, 6.607, 12.336], [1.146, 4.854, 10.704], [7.268, 7.373, 6.16], [4.265, 6.544, 6.842], [7.825, 7.942, 13.558], [5.257, 3.793, 6.853], [1.049, 0.831, 7.992], [6.219, 8.029, 13.431], [5.643, 7.14, 6.199], [7.098, 10.354, 5.924], [4.677, 2.579, 10.758], [4.104, 8.276, 10.392], [0.276, 7.023, 7.528], [9.483, 0.955, 11.546], [6.342, 1.57, 12.385], [0.235, 3.036, 9.13], [8.124, 0.929, 5.262], [5.64, 5.705, 11.4], [8.886, 7.001, 19.248], [0.363, 1.87, 23.307], [0.364, 7.125, 23.305], [5.616, 3.023, 23.729], [5.547, 4.788, 20.077], [4.51, 6.333, 15.928], [9.117, 8.275, 23.73], [9.114, 9.71, 22.202], [0.235, 5.951, 19.563], [3.594, 2.582, 16.686], [2.108, 8.273, 23.732], [7.363, 7.126, 23.31], [7.363, 0.621, 21.721], [3.862, 0.621, 21.719], [2.113, 4.459, 22.209], [5.614, 8.274, 23.738], [9.114, 5.832, 23.679], [1.569, 2.567, 15.156], [2.223, 8.508, 13.769], [8.898, 1.327, 18.591], [3.838, 5.862, 19.626], [9.586, 3.275, 18.172], [7.92, 0.725, 16.817], [0.843, 2.16, 18.308], [7.367, 3.347, 21.914], [3.863, 5.872, 21.724], [0.366, 5.864, 21.726], [0.858, 7.429, 18.332], [0.365, 3.338, 21.916], [3.863, 7.123, 23.31], [5.61, 0.583, 23.676], [2.112, 9.708, 22.2], [10.28, 7.633, 14.967], [0.363, 8.588, 21.907], [2.116, 5.83, 23.68], [5.615, 4.463, 22.204], [0.865, 10.153, 17.687], [4.18, 0.474, 19.656], [8.137, 6.008, 15.984], [5.613, 9.711, 22.206], [9.117, 4.461, 22.208], [7.432, 8.903, 19.057], [6.373, 7.206, 18.883], [9.213, 4.474, 20.038], [2.341, 8.734, 18.268], [5.709, 9.811, 20.065], [2.111, 3.02, 23.737], [3.5, 10.491, 17.813], [3.864, 3.346, 21.919], [3.641, 7.995, 16.834], [2.065, 4.996, 19.992], [1.947, 1.244, 16.604], [8.192, 4.069, 14.081], [9.112, 0.58, 23.674], [3.864, 8.594, 21.921], [0.363, 0.614, 21.722], [8.574, 9.128, 17.416], [6.321, 10.079, 17.515], [7.362, 5.873, 21.726], [2.12, 10.104, 19.998], [7.367, 5.594, 19.53], [9.114, 3.022, 23.734], [5.612, 5.832, 23.678], [8.457, 0.275, 15.017], [7.364, 1.877, 23.303], [0.109, 0.398, 19.381], [7.362, 8.595, 21.919], [2.112, 0.578, 23.672], [3.862, 1.873, 23.305], [5.212, 3.339, 17.653], [9.153, 9.667, 20.071], [3.028, 5.677, 14.873], [10.051, 3.014, 14.258], [4.791, 9.578, 16.345], [9.531, 2.335, 12.285], [0.291, 4.98, 14.3], [1.317, 6.671, 13.992], [3.347, 0.042, 15.337], [9.525, 7.249, 16.981], [3.399, 7.72, 19.547], [7.462, 4.094, 15.853], [9.129, 2.753, 16.315], [10.398, 5.067, 17.802], [5.476, 8.021, 14.922], [3.335, 3.572, 14.896], [4.424, 3.164, 13.352], [4.195, 5.297, 17.721], [9.575, 9.45, 13.964], [7.364, 4.179, 18.074], [5.436, 4.548, 15.712], [4.755, 2.242, 19.219], [8.891, 6.033, 13.942]]}, "structure_after_r2SCAN": {"cell_angstrom": [10.5, 10.5, 29.0], "elements": "O O O O O O Si O O O O Si O Si O O O O O O Si Si O O O Si O O Si Si O O Si O O O Si Si O O O Si O Si O Si O O O O O Si Si Si O O Si Si O Si O Si O Si O O O Si O O O Si O Hf Hf O O Hf O Hf Hf O O Hf O O Hf O O O O O Hf Hf Hf O O O O O O Hf O Hf O O O Hf O Hf O Hf Hf Hf O O Hf O O O O O O Hf O O O O O O O O Hf O O O Hf Hf O O Hf Hf O O Lu Sc O O Sc O Lu O Sc O O O Sc O O Lu O O O Lu", "tags": "01110010100100101010101110010100001011001011010001100111001001001101110112221122112222222111111122212222122211122111112121111222112112212122211111111111111111111111", "positions_angstrom": [[5.513, 0.102, 5.575], [9.579, 0.79, 9.9], [6.269, 6.735, 10.27], [6.354, 4.275, 11.813], [1.048, 9.253, 6.339], [4.401, 6.578, 8.464], [4.305, 3.71, 9.684], [0.268, 1.223, 5.534], [5.9, 9.376, 12.567], [9.171, 1.807, 7.52], [7.974, 6.078, 5.406], [2.25, 10.009, 14.186], [6.774, 4.021, 6.384], [9.333, 6.546, 8.148], [8.275, 10.36, 11.973], [2.059, 8.61, 8.652], [9.695, 6.508, 9.744], [5.366, 3.629, 8.466], [6.468, 2.089, 16.558], [2.837, 3.448, 9.026], [5.2, 7.614, 9.386], [8.251, 4.642, 6.185], [4.299, 5.089, 10.616], [5.555, 6.631, 12.716], [0.849, 10.46, 14.909], [6.03, 10.327, 8.589], [4.247, 4.987, 6.421], [6.361, 0.069, 10.158], [10.263, 1.562, 8.673], [2.536, 8.571, 10.164], [8.074, 7.434, 7.593], [4.642, 2.486, 6.167], [9.298, 1.867, 5.9], [9.106, 3.44, 5.463], [0.285, 0.028, 12.071], [2.879, 0.58, 6.074], [6.648, 0.081, 11.767], [0.416, 6.322, 10.841], [4.71, 0.629, 8.049], [7.489, 8.835, 5.479], [2.644, 0.561, 12.988], [4.408, 0.924, 6.459], [1.643, 7.397, 10.801], [1.791, 0.655, 11.651], [7.22, 0.104, 7.536], [5.456, 2.886, 12.141], [5.75, 8.758, 8.352], [9.016, 5.047, 7.574], [2.831, 7.26, 6.518], [1.716, 2.175, 11.092], [2.347, 10.103, 10.599], [1.318, 0.357, 6.455], [1.547, 7.996, 7.245], [1.504, 3.414, 10.018], [10.354, 6.615, 12.313], [1.144, 4.845, 10.702], [7.268, 7.373, 6.16], [4.265, 6.544, 6.842], [7.819, 7.884, 13.516], [5.257, 3.793, 6.853], [1.049, 0.831, 7.992], [6.216, 7.993, 13.409], [5.643, 7.14, 6.199], [7.098, 10.354, 5.924], [4.682, 2.55, 10.737], [4.111, 8.262, 10.394], [0.276, 7.023, 7.528], [9.478, 0.891, 11.512], [6.339, 1.538, 12.383], [0.23, 3.031, 9.135], [8.124, 0.929, 5.262], [5.633, 5.678, 11.381], [8.902, 6.908, 19.2], [0.408, 1.769, 23.238], [0.409, 7.024, 23.236], [5.661, 2.922, 23.659], [5.573, 4.673, 20.0], [4.524, 6.278, 15.891], [9.162, 8.174, 23.66], [9.159, 9.609, 22.132], [0.272, 5.843, 19.475], [3.59, 2.524, 16.696], [2.153, 8.172, 23.662], [7.408, 7.025, 23.241], [7.408, 0.52, 21.651], [3.908, 0.52, 21.649], [2.158, 4.358, 22.139], [5.659, 8.173, 23.668], [9.159, 5.731, 23.609], [1.574, 2.536, 15.161], [2.199, 8.477, 13.741], [8.891, 1.241, 18.512], [3.868, 5.8, 19.574], [9.534, 3.2, 18.101], [7.906, 0.636, 16.766], [0.824, 2.099, 18.28], [7.412, 3.246, 21.844], [3.908, 5.771, 21.654], [0.412, 5.762, 21.656], [0.853, 7.332, 18.245], [0.41, 3.237, 21.847], [3.908, 7.022, 23.24], [5.656, 0.482, 23.606], [2.157, 9.607, 22.131], [10.272, 7.552, 14.936], [0.408, 8.486, 21.838], [2.161, 5.729, 23.61], [5.66, 4.362, 22.135], [0.867, 10.087, 17.644], [4.219, 0.354, 19.594], [8.108, 5.913, 15.911], [5.658, 9.61, 22.137], [9.162, 4.36, 22.138], [7.45, 8.805, 19.008], [6.374, 7.105, 18.846], [9.248, 4.377, 19.972], [2.324, 8.649, 18.211], [5.739, 9.688, 20.005], [2.156, 2.919, 23.667], [3.503, 10.401, 17.767], [3.909, 3.245, 21.85], [3.629, 7.923, 16.784], [2.106, 4.91, 19.919], [1.949, 1.209, 16.598], [8.184, 3.984, 14.002], [9.157, 0.479, 23.604], [3.909, 8.493, 21.851], [0.408, 0.513, 21.653], [8.557, 9.028, 17.348], [6.315, 9.993, 17.479], [7.407, 5.772, 21.656], [2.136, 10.014, 19.938], [7.389, 5.502, 19.478], [9.159, 2.921, 23.664], [5.657, 5.731, 23.609], [8.443, 0.193, 14.962], [7.409, 1.776, 23.234], [0.134, 0.344, 19.336], [7.408, 8.494, 21.85], [2.157, 0.477, 23.603], [3.907, 1.772, 23.235], [5.226, 3.262, 17.643], [9.187, 9.588, 19.998], [3.024, 5.632, 14.863], [10.059, 2.937, 14.226], [4.77, 9.53, 16.309], [9.538, 2.269, 12.246], [0.288, 4.915, 14.226], [1.319, 6.606, 13.981], [3.331, 0.002, 15.306], [9.506, 7.148, 16.922], [3.376, 7.644, 19.495], [7.423, 3.994, 15.767], [9.101, 2.667, 16.239], [10.41, 4.966, 17.723], [5.478, 7.984, 14.893], [3.351, 3.53, 14.898], [4.415, 3.141, 13.316], [4.226, 5.238, 17.676], [9.592, 9.378, 13.924], [7.403, 4.088, 18.01], [5.397, 4.46, 15.659], [4.839, 2.1, 19.169], [8.876, 5.953, 13.875]]}, "run_times": ["melt and quench of 2 cells with the learned potential PET-MAD, 64 runs (164 atoms): 2,068 to 5,318 s each on 4 vCPUs (AMD EPYC, Intel Xeon).", "r²SCAN relaxation, 128 runs (164 atoms): 130 to 958 s each on 16 vCPUs (AMD EPYC, Intel Xeon).", "HSE06 single point, 4 runs (164 atoms): 495 to 709 s each on 16 vCPUs (AMD EPYC)."]}